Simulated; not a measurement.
{"formula": "K3CeP2S8", "space_group": "P2_1/c", "property": "surface energy and band edges", "of": {"face": "(1 2 -1)", "termination": "K4S2, with K2Ce2S10 at 0.48 Å beneath it as cut"}, "method": {"name": "r²SCAN+rVV10 on a slab", "program": "dft", "known_error": "Magnets with a gap are untested, and on ten faces of other crystals ionisation energies were on average 0.8 eV too low in r²SCAN and 0.4 eV off in HSE06, and up to 1.7 and 1.1 too low."}, "notes": ["The slab was started in the crystal's magnetic order, and no other was tried at the face.", "Its f electrons can settle in other orbitals than the crystal's, which isn't checked directly. In our tests that moved a metal's surface energy by about 0.1 J/m², and made an oxide's far too high.", "The moments are sizes, for each element's outermost atoms, however deep those lie. Each is within a sphere whose radius is about 0.4 of its atom's shortest bond, so a change in that bond at the face changes the value by that alone.", "The cut breaks 11.5 K–S (3.13 to 3.63 Å) and 2.9 Ce–S (2.92 to 3.23 Å) bonds per nm², for the two new faces together.", "The slab's atoms weren't shaken in DFT, so any distortion that orders the orbitals at the face may have been missed. In our tests with a U on six faces whose ions have a choice of orbitals, shaking lowered two surface energies, by 12 and 23%.", "The slab is bare and stoichiometric. A learned potential (PET-OMat) chose its cut and starting positions, from which r²SCAN+rVV10 relaxed it, with its middle held. A reconstruction may have been missed.", "The remaining notes are on the crystal's structure and ground state.", "r²SCAN leaves the 4f electron of trivalent Ce at the Fermi level, which can make an insulator a metal. A partly filled 4f shell has several states in r²SCAN, and a calculation can end in one that is up to 0.1 eV per atom above the lowest.", "r²SCAN+rVV10 can choose the wrong magnetic order, or give one to a crystal that really has none."], "caution": "Some of these results are doubtful; see the notes after them.", "structure": {"cell": {"a": 9.058, "b": 16.939, "c": 9.397, "beta": 91.15}, "sites": [["K", "4e", 0.1151, 0.2102, 0.3684], ["K", "4e", 0.2293, 0.026, 0.9827], ["K", "4e", 0.3834, 0.7034, 0.6277], ["Ce", "4e", 0.2763, 0.5137, 0.0323], ["P", "4e", 0.0242, 0.6002, 0.775], ["P", "4e", 0.4906, 0.1051, 0.2508], ["S", "4e", 0.04, 0.02, 0.3146], ["S", "4e", 0.0648, 0.6282, 0.5719], ["S", "4e", 0.165, 0.6589, 0.9105], ["S", "4e", 0.1886, 0.1301, 0.6787], ["S", "4e", 0.2901, 0.622, 0.2805], ["S", "4e", 0.3665, 0.1749, 0.1253], ["S", "4e", 0.454, 0.5154, 0.7448], ["S", "4e", 0.4573, 0.1284, 0.463]], "relaxed_in": "r²SCAN+rVV10", "starting_structure": "a measured one from the Crystallography Open Database", "slab": {"atoms": 224, "thickness_A": 20.8, "surface_cell": {"a": 12.92, "b": 21.46, "gamma": 88.7}}}, "values": {"surface_energy_J_per_m2": 0.29, "ionisation_energy_eV": 4.01, "electron_affinity_eV": 3.09, "gap_at_face_eV": 0.93, "tensile_surface_stress_averaged_over_directions_N_per_m": 0.1, "outer_atoms_move_out_from_slab_middle_A": {"K": {"least": -0.37, "greatest": -0.23}, "S": {"least": -0.21, "greatest": -0.07}}, "moment_within_spheres_of_topmost_atoms_μB": {"Ce": 1.0}, "their_moment_within_spheres_in_the_crystal_μB": {"Ce": 0.98}}, "ground_state": {"method": "r²SCAN+rVV10", "program": "dft", "energy_above_hull_meV_per_atom": 0, "magnetic_order": "ferromagnetic", "kind_of_order_is_decided_in_this_method": false}, "notes_on_the_results": {"notes": ["Those differ slightly, which adds to the error of any difference between the runs, and can by itself fail a check.", "A calculation of the band edges in HSE06 failed.", "The final run, on a finer mesh than the relaxation's, leaves forces of up to 0.12 eV/Å, so the moves are rough.", "The remaining notes are on the crystal's structure and ground state.", "The magnetic order is undecided, since the lowest states are too close to rank with confidence.", "Beside the open 4f shell of trivalent Ce, the gap in r²SCAN+rVV10 usually opens at the 4f levels, and one of this size was typically a third of HSE06's in our tests."]}, "run_times": {"this_property": ["The learned potential PET-OMat, first guess at the structure, which DFT may not use (56 atoms): 14 s on 4 vCPUs (Intel Xeon).", "The learned potential PET-OMat, screening and relaxations of candidate slabs, 6 runs: from 9 s (at most 96 atoms) to 9.4 min (at most 200 atoms, 11 faces) on 16 vCPUs (Intel Xeon), summing to 21 min.", "r²SCAN+rVV10 relaxation in a fixed cell (56 atoms, 9 k-points, spin-polarised, cell with vacuum, 6 steps): 54 min on 16 vCPUs (Intel Xeon).", "r²SCAN+rVV10 relaxation in a fixed cell, 4 runs (spin-polarised, cell with vacuum): from 1.7 h (112 atoms, 9 k-points, 4 steps) to 7.5 h (168 atoms, 6 k-points, 10 steps) on 32 vCPUs (Intel Xeon), summing to 15 h.", "r²SCAN+rVV10 single point, 3 runs (spin-polarised, cell with vacuum): from 6.8 min (56 atoms, 4 k-points) to 48 min (112 atoms, 2 k-points) on 16 vCPUs, summing to 1.7 h.", "r²SCAN+rVV10 single point, 6 runs (spin-polarised): from 20 min (56 atoms, 24 k-points) to 2.2 h (112 atoms, 6 k-points, cell with vacuum) on 32 vCPUs (Intel Xeon), summing to 7.2 h.", "r²SCAN+rVV10 relaxation in a fixed cell, with its SCF unconverged (112 atoms, 9 k-points, spin-polarised, cell with vacuum): 64 min on 32 vCPUs (Intel Xeon).", "r²SCAN+rVV10 relaxation in a fixed cell, out of memory (112 atoms, 9 k-points, spin-polarised, cell with vacuum): 4 s on 32 vCPUs (Intel Xeon).", "r²SCAN+rVV10 single point, with its SCF unconverged, 3 runs (112 atoms, spin-polarised, cell with vacuum): from 37 min (6 k-points) to 64 min (12 k-points) on 32 vCPUs (Intel Xeon), summing to 2.3 h.", "r²SCAN+rVV10 single point with band energies, with its SCF unconverged (112 atoms, 12 k-points, bands at 14 k-points, spin-polarised, cell with vacuum): 67 min on 32 vCPUs (Intel Xeon).", "r²SCAN+rVV10 single point with band energies, with its SCF unconverged (56 atoms, 18 k-points, bands at 1 k-point, spin-polarised): 30 min on 16 vCPUs (Intel Xeon).", "r²SCAN+rVV10 single point with band energies, 3 runs (spin-polarised): from 12 min (56 atoms, 18 k-points, bands at 1 k-point) to 3.7 h (112 atoms, 12 k-points, bands at 14 k-points, cell with vacuum) on 32 vCPUs (Intel Xeon), summing to 5.5 h.", "r²SCAN+rVV10 single point with band energies (56 atoms, 6 k-points, bands at 1 k-point, spin-polarised): 13 min on 16 vCPUs (Intel Xeon).", "HSE06 single point with band energies, with its SCF unconverged (56 atoms, 4 k-points, bands at 3 k-points, spin-polarised): 7.9 min on 32 vCPUs (Intel Xeon).", "HSE06 single point with band energies (56 atoms, 4 k-points, bands at 3 k-points, spin-polarised): 47 min on 32 vCPUs (AMD EPYC).", "HSE06 single point, with its SCF unconverged, 2 runs (spin-polarised, cell with vacuum): 9.3 min (56 atoms, 4 k-points) and 47 min (112 atoms, 2 k-points) on 32 vCPUs (Intel Xeon).", "HSE06 single point, 2 runs (spin-polarised, cell with vacuum): 90 min (56 atoms, 4 k-points) and 13 h (112 atoms, 2 k-points) on 32 vCPUs.", "r²SCAN+rVV10 relaxation in a fixed cell, 2 runs (4 k-points, spin-polarised, cell with vacuum): 16 min (224 atoms, 5 steps) and 19 min (168 atoms, 8 steps) on 32 vCPUs (Intel Xeon).", "r²SCAN+rVV10 single point, 3 runs (spin-polarised): from 3.0 min (56 atoms, 42 k-points) to 18 min (168 atoms, 6 k-points, cell with vacuum) on 16 vCPUs (Intel Xeon), summing to 31 min.", "r²SCAN+rVV10 single point (224 atoms, 6 k-points, spin-polarised, cell with vacuum): 16 min on 32 vCPUs (Intel Xeon).", "r²SCAN+rVV10 single point with band energies (224 atoms, 6 k-points, bands at 10 k-points, spin-polarised, cell with vacuum): 25 min on 32 vCPUs (Intel Xeon).", "HSE06 single point, out of memory (168 atoms, 2 k-points, spin-polarised, cell with vacuum): 20 s on 16 vCPUs (Intel Xeon).", "Together these used 1670 vCPU-hours.", "These runs were for 4 cuts of its faces together."]}}